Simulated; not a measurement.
{"formula": "DyPS4", "space_group": "I4_1/acd", "property": "surface energy and band edges", "of": {"face": "(1 0 1)", "termination": "3 S, with Dy2S2 at 0.27 Å beneath it as cut"}, "method": {"name": "r²SCAN on a slab, with HSE06 for the band edges that are marked so", "program": "our DFT code", "known_error": "In our tests on ten faces, ionisation energies were on average 0.4 eV off in HSE06 and 0.8 in r²SCAN, and up to 1.1 and 1.7 too low (MgO), and seven faces' affinities 0.3 and 0.4 eV off on average, and up to 0.9 and 1.2; the surface energy is untested."}, "notes": ["The cut breaks 6.8 Dy–S (2.81 to 3.00 Å) bonds per nm², for the two new faces together.", "The band edges leave out the 4f levels of Dy, which may really lie in the gap and set the ionisation energy or the affinity.", "The slab is bare and stoichiometric. A learned potential (PET-OMat) chose its cut and starting positions, from which r²SCAN relaxed it, with its middle held. A reconstruction may have been missed.", "The remaining notes are on the crystal's structure and ground state.", "Dy is calculated as trivalent, with its 4f electrons held in the core, so their moment and levels are left out. Its PAW file is pslibrary's, regenerated with an added f projector that was set by agreement with VASP.", "The gap in r²SCAN is usually too narrow, but the 4f levels that are left out, above all Pr's and Tb's, can really lie inside a wide gap, and make the real one narrower still."], "values": {"surface_energy_J_per_m2": 0.27, "ionisation_energy_eV": 6.26, "electron_affinity_eV": 3.69, "ionisation_energy_hse06_eV": 6.66, "electron_affinity_hse06_eV": 3.45, "gap_at_face_eV": 2.57, "tensile_surface_stress_averaged_over_directions_N_per_m": 0.2, "outer_atoms_move_out_from_slab_middle_A": {"S": {"least": -0.14, "greatest": 0.09}}}, "structure": {"origin_choice": 2, "cell": {"a": 10.723, "c": 19.05}, "sites": [["Dy", "8a", 0, 0.25, 0.375], ["Dy", "8b", 0, 0.25, 0.125], ["P", "16e", 0.0376, 0, 0.25], ["S", "32g", 0.0661, 0.0042, 0.8394], ["S", "32g", 0.0878, 0.1134, 0.0033]], "relaxed_in": "r²SCAN", "starting_structure": "a measured one from the Crystallography Open Database", "slab": {"atoms": 144, "thickness_A": 28.0, "surface_cell": {"a": 10.72, "b": 12.17, "gamma": 116.1}}}, "ground_state": {"method": "r²SCAN", "program": "our DFT code", "energy_above_hull_meV_per_atom": 0, "magnetic_order_without_4f_moments": "none"}, "run_times": {"this_property": ["The learned potential PET-OMat, first guess at the structure, which DFT may not use (48 atoms): 8 s on 4 vCPUs (AMD EPYC).", "The learned potential PET-OMat, screening and relaxations of candidate slabs, 5 runs: from 10 s (at most 128 atoms) to 10 min (at most 200 atoms, 6 faces) on 16 vCPUs, summing to 21 min.", "Our DFT code, r²SCAN relaxation in a fixed cell, 6 runs (cell with vacuum): from 2.0 min (96 atoms, 4 k-points, 6 steps) to 6.1 min (240 atoms, 2 k-points, 6 steps) on 16 vCPUs (Intel Xeon), summing to 22 min.", "Our DFT code, r²SCAN single point, 12 runs: from 19 s (96 atoms, 1 k-point, cell with vacuum) to 3.3 min (144 atoms, 4 k-points, cell with vacuum) on 16 vCPUs (Intel Xeon), summing to 16 min.", "Our DFT code, r²SCAN single point (48 atoms, 12 k-points): 44 s on 4 vCPUs (Intel Xeon).", "Our DFT code, r²SCAN single point with band energies, 4 runs: from 14 s (48 atoms, 16 k-points, bands at 1 k-point) to 10 min (240 atoms, 2 k-points, bands at 10 k-points, cell with vacuum) on 16 vCPUs (Intel Xeon), summing to 24 min.", "Our DFT code, r²SCAN single point with band energies (48 atoms, 2×2×2 k-mesh, bands at 1 k-point): 30 s on 4 vCPUs (Intel Xeon).", "Our DFT code, HSE06 single point with band energies (48 atoms, 2×2×2 k-mesh, bands at 2 k-points): 3.9 min on 32 vCPUs (Intel Xeon).", "Our DFT code, HSE06 single point, 2 runs (cell with vacuum): 46 min (144 atoms, 1 k-point) and 1.9 h (96 atoms, 2 k-points) on 32 vCPUs (Intel Xeon).", "Our DFT code, HSE06 single point (96 atoms, 1 k-point, cell with vacuum): 12 min on 16 vCPUs (Intel Xeon).", "Together these used 112 vCPU-hours.", "These runs were for 3 cuts of its faces together."]}}